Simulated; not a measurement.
{"material": "amorphous Ti₅₉Pb₄₁ oxide", "family": "optical oxide films and glasses", "design": {"base": "Ti", "second": "Pb", "second_percent": 41, "third": null, "third_percent": 0, "fourth": null, "fourth_percent": 0}, "nominal_atomic_percent": {"O": 61.39, "Pb": 15.83, "Ti": 22.78}, "method": "One cell of this glass, which learned potentials quenched from the melt and DFT then relaxed. One cell's values scatter about the glass's. Springs kept the hot anions from pairing. So fast a quench leaves more disorder than a real glass has, and the composition may really crystallise or unmix. VASP then calculated the cells in r²SCAN+rVV10 at one k-point, without spin. A cell counts as relaxed if no force is over 0.15 eV/Å. A learned potential proposes how the ions follow a strain or a field, and directions in which it slides are pinned. That can leave one cell's modulus a fifth too high. The moduli are Voigt's averages, an upper bound. Neighbours are counted within 1.32 times the cation's usual distance to its three nearest anions, and their means are over the cations. The mean bond length averages each kind of bond's median. The formation energy is from the elements' crystals and molecules, whose runs had their own cutoff and k-meshes, with no correction. The electrons' responses are plain r²SCAN's. The spectrum is of independent electrons on a finer mesh, with the empty bands raised by HSE06's shift. Tauc's line is fitted where α is 30,000 to 200,000 per cm, and no gap is given where it ends well below the cells' lowest transitions. The index is at 633 nm, from ε∞ in a finite field, with that spectrum's dispersion.", "check_against_measurements": {"summary": "Against measurements on dense films and bulk glasses of oxides and oxynitrides, this method's mean error, and its root-mean-square error in a change, were: density 1% low and 5% (45 cases); Young's modulus 18% low and 21% (29 cases); index 1% high and 3% (34 cases); dielectric constant κ 3% low and 37% (76 cases); Tauc gap 13% low and 23% (31 cases, and 1 with no value). Over amorphous materials of all sorts, they were 1% high and 2% for 50 bond lengths, and 1% high and 13% for 53 coordination numbers. No formation energy or thermal conductivity was compared.", "properties": {"density": {"bar": "met", "least_change_taken_as_resolved": "12%"}, "Young's modulus": {"bar": "missed, with an error in a change of 21% (23% among films), against a bar of 11% and 64% for predicting no change", "least_change_taken_as_resolved": "26%"}, "refractive index": {"bar": "missed, with an error in a change of 4.1% among films, against a bar of 3.5% and 19% for predicting no change", "least_change_taken_as_resolved": "7%"}, "dielectric constant κ": {"bar": "missed, with an error in a change of 37% (45% among films), against a bar of 15% and 90% for predicting no change", "least_change_taken_as_resolved": "57%"}, "Tauc gap": {"bar": "missed, with an error in a change of 23%, against a bar of 9% and 39% for predicting no change", "least_change_taken_as_resolved": "26%"}, "mean bond length": {"bar": "missed, with an error in a change of 2.7% among films, against a bar of 2% and 22% for predicting no change", "least_change_taken_as_resolved": "4%"}, "mean coordination number": {"bar": "missed, with an error in a change of 13% (15% among films), against a bar of 10% and 69% for predicting no change", "least_change_taken_as_resolved": "17%"}}}, "atoms_in_the_cell": {"O": 62, "Pb": 16, "Ti": 23}, "density_g_per_cm3": 6.036, "youngs_modulus_gpa": 50.706, "mean_coordination": 5.538, "mean_bond_length_angstrom": 2.199, "formation_energy_ev_per_atom": -2.675, "static_dielectric_constant": 25.722, "refractive_index": 2.35, "tauc_gap_ev": 3.662, "bulk_modulus_gpa": 57.289, "shear_modulus_gpa": 18.745, "electronic_dielectric_constant": 5.183, "hse06_gap_between_levels_at_gamma_ev": 3.719, "failures": [], "structure_from_the_learned_potential": {"cubic_cell_side_angstrom": 11.435, "positions_angstrom": {"O": [[3.325, 7.827, 2.442], [3.059, 0.938, 8.78], [6.4, 2.41, 7.584], [0.521, 11.01, 8.453], [0.973, 7.897, 4.92], [8.25, 10.332, 7.993], [10.948, 4.471, 7.985], [10.511, 2.06, 5.603], [6.52, 8.393, 8.494], [1.029, 2.451, 7.415], [6.019, 4.189, 5.816], [1.438, 9.471, 10.822], [0.819, 0.947, 1.989], [8.544, 0.692, 2.95], [0.738, 9.544, 2.335], [10.149, 5.096, 3.809], [9.566, 3.371, 1.426], [2.118, 0.186, 6.046], [5.25, 10.976, 10.811], [10.968, 5.132, 11.137], [3.43, 4.881, 3.255], [4.771, 9.611, 6.477], [7.194, 4.746, 0.272], [2.15, 6.821, 0.226], [1.57, 0.605, 10.896], [1.92, 2.386, 4.036], [10.273, 9.121, 8.789], [5.196, 6.792, 5.435], [5.922, 9.071, 1.397], [8.999, 6.3, 1.294], [7.835, 5.945, 6.438], [6.899, 1.555, 4.978], [8.14, 0.394, 11.31], [6.047, 0.753, 1.894], [9.98, 7.627, 3.71], [2.028, 4.414, 0.915], [4.201, 8.295, 10.812], [6.461, 4.835, 8.904], [1.347, 4.911, 5.021], [5.928, 2.345, 10.821], [7.307, 4.879, 3.474], [8.776, 3.502, 10.178], [4.473, 0.869, 6.487], [3.418, 3.224, 6.431], [7.424, 7.268, 3.945], [9.051, 6.775, 8.712], [10.529, 10.338, 6.233], [2.811, 9.317, 8.738], [4.566, 2.727, 4.188], [7.313, 10.063, 4.154], [4.819, 11.3, 4.02], [3.109, 10.564, 1.328], [2.761, 9.647, 4.39], [10.694, 10.653, 0.33], [10.688, 6.603, 6.32], [8.87, 3.743, 7.04], [2.024, 4.066, 9.696], [9.926, 1.251, 8.34], [8.325, 8.75, 10.674], [1.144, 6.543, 2.844], [4.712, 5.89, 1.168], [1.404, 6.798, 9.327]], "Pb": [[5.626, 4.051, 2.166], [6.311, 7.147, 11.356], [0.284, 0.315, 4.596], [5.95, 10.921, 8.144], [3.073, 2.364, 10.69], [0.493, 3.402, 2.362], [1.672, 4.937, 7.576], [5.34, 8.596, 3.691], [10.172, 1.447, 10.823], [0.659, 8.51, 7.116], [10.665, 8.283, 10.987], [8.815, 10.235, 1.539], [3.645, 1.142, 2.549], [4.687, 7.592, 7.515], [8.851, 2.873, 4.036], [8.719, 8.673, 5.354]], "Ti": [[9.258, 4.659, 0.31], [7.055, 4.025, 7.338], [8.9, 6.298, 3.096], [5.387, 2.326, 5.775], [6.669, 5.873, 5.047], [2.431, 8.097, 10.172], [1.046, 10.909, 1.031], [4.497, 9.699, 0.519], [0.175, 6.256, 4.399], [3.013, 6.072, 1.835], [8.314, 8.546, 8.919], [6.414, 0.754, 0.129], [10.061, 10.805, 7.895], [1.935, 10.897, 9.414], [2.62, 1.611, 7.112], [1.77, 8.441, 3.306], [9.595, 5.666, 7.392], [10.541, 2.657, 7.293], [3.774, 10.729, 5.446], [2.861, 3.758, 4.634], [7.002, 3.742, 10.252], [6.904, 0.28, 3.64], [1.309, 5.319, 10.844]]}}, "structure_relaxed_by_dft": {"cubic_cell_side_angstrom": 11.416, "positions_angstrom": {"O": [[3.308, 7.799, 2.519], [3.082, 0.934, 8.777], [6.38, 2.401, 7.572], [0.521, 10.97, 8.444], [0.997, 7.871, 4.906], [8.229, 10.335, 8.008], [10.943, 4.472, 7.98], [10.527, 2.05, 5.613], [6.499, 8.389, 8.437], [1.046, 2.467, 7.439], [6.027, 4.184, 5.791], [1.43, 9.446, 10.794], [0.813, 0.92, 1.981], [8.5, 0.698, 2.909], [0.668, 9.47, 2.255], [10.136, 5.076, 3.794], [9.525, 3.386, 1.431], [2.074, 0.188, 6.078], [5.244, 10.982, 10.734], [10.968, 5.113, 11.114], [3.429, 4.844, 3.26], [4.634, 9.539, 6.436], [7.184, 4.769, 0.264], [2.209, 6.802, 0.225], [1.557, 0.608, 10.876], [1.92, 2.35, 4.069], [10.249, 9.093, 8.756], [5.211, 6.786, 5.434], [5.924, 9.102, 1.389], [8.995, 6.318, 1.265], [7.857, 5.947, 6.414], [6.889, 1.559, 4.97], [8.127, 0.382, 11.301], [6.016, 0.727, 1.874], [9.971, 7.601, 3.72], [2.043, 4.391, 0.929], [4.217, 8.296, 10.785], [6.466, 4.851, 8.869], [1.334, 4.884, 5.01], [5.913, 2.365, 10.816], [7.337, 4.859, 3.466], [8.762, 3.515, 10.146], [4.447, 0.851, 6.451], [3.437, 3.225, 6.439], [7.408, 7.258, 3.906], [9.048, 6.765, 8.731], [10.49, 10.305, 6.219], [2.841, 9.319, 8.743], [4.558, 2.71, 4.177], [7.314, 10.062, 4.189], [4.821, 11.244, 4.011], [3.095, 10.527, 1.303], [2.621, 9.781, 4.289], [10.671, 10.645, 0.276], [10.676, 6.603, 6.32], [8.869, 3.734, 7.042], [2.093, 4.102, 9.685], [9.93, 1.253, 8.353], [8.289, 8.743, 10.651], [1.121, 6.509, 2.822], [4.731, 5.904, 1.236], [1.37, 6.804, 9.328]], "Pb": [[5.62, 4.023, 2.164], [6.309, 7.15, 11.354], [0.281, 0.279, 4.572], [5.88, 10.866, 8.13], [3.081, 2.369, 10.718], [0.505, 3.379, 2.369], [1.693, 4.946, 7.563], [5.344, 8.605, 3.7], [10.184, 1.443, 10.823], [0.665, 8.518, 7.113], [10.63, 8.218, 10.954], [8.803, 10.201, 1.533], [3.61, 1.108, 2.547], [4.666, 7.522, 7.52], [8.846, 2.863, 4.023], [8.719, 8.656, 5.375]], "Ti": [[9.245, 4.661, 0.3], [7.055, 4.01, 7.314], [8.89, 6.276, 3.071], [5.371, 2.329, 5.768], [6.688, 5.873, 5.032], [2.434, 8.086, 10.146], [1.024, 10.863, 1.009], [4.507, 9.715, 0.482], [0.168, 6.239, 4.378], [3.013, 6.067, 1.863], [8.293, 8.547, 8.896], [6.406, 0.759, 0.12], [10.032, 10.796, 7.888], [1.943, 10.887, 9.403], [2.622, 1.608, 7.119], [1.731, 8.445, 3.29], [9.594, 5.664, 7.4], [10.542, 2.653, 7.293], [3.71, 10.72, 5.426], [2.852, 3.741, 4.645], [6.991, 3.758, 10.231], [6.877, 0.283, 3.641], [1.333, 5.312, 10.841]]}}, "run_times": ["melt and quench on the learned potential PET-MAD-S 1.6 (with VASP's single points, to correct its pressure), 6 runs (101 atoms): 4,899 to 6,882 s each on 4 vCPUs (AMD EPYC, Intel Xeon).", "r²SCAN+rVV10 relaxation in VASP, 6 runs (101 atoms): 851 to 2,840 s each on 16 vCPUs (AMD EPYC, Intel Xeon).", "r²SCAN response to a field in VASP, 4 runs (101 atoms): 1,049 to 4,000 s each on 16 vCPUs (AMD EPYC, Intel Xeon).", "r²SCAN response to a field in VASP (again, by damped steps, as the Born charges had missed their sum rule), 4 runs (101 atoms): 1,712 to 4,540 s each on 16 vCPUs (AMD EPYC, Intel Xeon).", "r²SCAN+rVV10 force constants in VASP, 4 runs (101 atoms): 1,287 to 1,942 s each on 16 vCPUs (AMD EPYC, Intel Xeon).", "r²SCAN+rVV10 elastic constants in VASP, 6 runs (101 atoms): 1,068 to 3,115 s each on 16 vCPUs (AMD EPYC, Intel Xeon).", "HSE06 levels in VASP, 4 runs (101 atoms): 304 to 446 s each on 16 vCPUs (AMD EPYC, Intel Xeon).", "r²SCAN optical spectrum in VASP, 4 runs (101 atoms): 732 to 1,098 s each on 16 vCPUs (AMD EPYC, Intel Xeon)."]}